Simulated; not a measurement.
{"formula": "MgF2", "space_group": "P4_2/mnm", "property": "pair of antisites", "of": {"defect": "F and Mg on each other's sites", "charge": 0}, "method": {"name": "r²SCAN supercell, relaxed in a fixed cell", "program": "dft", "known_error": "It wasn't checked against measurement; in seven tests a larger cell changed it by up to 0.34 eV, and may change it by more where the two atoms aren't neighbours or leave their sites."}, "notes": ["DFT relaxed at least one pair, and any others may have been relaxed only by a learned potential (PET-OMat).", "Only the neutral defect was calculated, though in a crystal with a gap a charged one may cost less.", "The remaining notes are on the crystal's structure and ground state.", "The gap of a halide in r²SCAN is typically 25 to 35% too narrow, by our tests."], "caution": "Some of these results are doubtful; see the notes after them.", "values": {"energy_to_exchange_two_nearby_atoms_eV": null}, "structure": {"cell": {"a": 4.622, "c": 3.047}, "sites": [["Mg", "2a", 0, 0, 0], ["F", "4f", 0.3029, 0.3029, 0]], "relaxed_in": "r²SCAN", "starting_structure": "a measured one from the Crystallography Open Database"}, "ground_state": {"method": "r²SCAN", "program": "dft", "energy_above_hull_meV_per_atom": 0, "magnetic_order": "none"}, "notes_on_the_results": {"notes": ["Its energy isn't settled. No pair that was calculated stays exchanged: on relaxing, an atom goes back to its own site."]}, "run_times": {"this_property": ["The learned potential PET-OMat, relaxations of a supercell with an antisite pair, 2 runs (96 atoms, 2 defect positions): 64 to 86 s each on 16 vCPUs (AMD EPYC).", "r²SCAN relaxation in a fixed cell, 4 runs (96 atoms, 2×2×2 k-mesh): from 3.6 min (13 steps) to 19 min (31 steps) on 16 vCPUs (AMD EPYC), summing to 45 min.", "r²SCAN single point, 8 runs (96 atoms, 2×2×2 k-mesh, spin-polarised): 58 s to 1.7 min each on 16 vCPUs (AMD EPYC), summing to 10 min.", "r²SCAN single point, 2 runs (6 atoms): 2 s (128 k-points) and 3 s (432 k-points) on 4 vCPUs.", "Together these used 15 vCPU-hours.", "Its runs, timed or not, include those on the perfect crystal."]}}